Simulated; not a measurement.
{"formula": "Pt2MnGa", "space_group": "P4/mmm", "property": "plasma frequency and Fermi velocity", "method": {"name": "r²SCAN", "program": "The DFT code and BoltzTraP2 26.3.1", "known_error": "In our tests on 28 metals, its plasma frequencies missed the measured ones by 13% in the median and were mostly too high, most of all in the magnets Fe and FeSn, at 1.7 and 2.6 times the measured."}, "notes": ["BoltzTraP2 interpolated the bands from 1053 irreducible k-points. The sums over the Fermi surface are at 300 K, without spin–orbit coupling. The plasma frequency is Drude's, unscreened. All electrons are taken to have one mean free path λ, which isn't calculated. Correlations that make electrons heavier are left out.", "These are the figures of the magnetic order that is given, and can change much with that order.", "The remaining notes are on the crystal's structure and ground state.", "r²SCAN can give a metal moments that are too large, or that the real one lacks, and can choose the wrong order."], "values": {"plasma_frequency_eV": 4.92, "rms_fermi_velocity_1e5_m_per_s": 8.15, "resistivity_times_mean_free_path_1e-16_ohm_m2": 17.7, "lowest_plasma_frequency_eV": 3.45, "highest_plasma_frequency_eV": 6.98, "resistivity_times_mean_free_path_along_best_axis_1e-16_ohm_m2": 9.32, "resistivity_times_mean_free_path_along_worst_axis_1e-16_ohm_m2": 32.3}, "structure": {"cell": {"a": 4.013, "c": 3.647}, "sites": [["Pt", "2e", 0, 0.5, 0.5], ["Mn", "1a", 0, 0, 0], ["Ga", "1c", 0.5, 0.5, 0]], "relaxed_in": "r²SCAN", "starting_structure": "a calculated one from the Open Quantum Materials Database"}, "ground_state": {"method": "r²SCAN", "program": "dft", "energy_above_hull_meV_per_atom": 21, "magnetic_order": "antiferromagnetic"}, "notes_on_the_results": {"notes": ["The plasma frequency is 3.45 eV in the ab plane and 6.98 along c, with a root mean square of 4.92. On their own k-mesh, these sums have 0.20 states per eV and atom at the Fermi level.", "The resistivity times λ is 32.3 × 10⁻¹⁶ Ω m² in the ab plane and 9.32 along c, with a harmonic mean of 17.7."]}, "run_times": {"this_property": ["r²SCAN single point with band energies, 8 runs (8 atoms, 720 k-points, spin-polarised): from 9 s (bands at 75 k-points) to 20 s (bands at 526 k-points) on 16 vCPUs (Intel Xeon), summing to 2.1 min.", "BoltzTraP2, band interpolation and Boltzmann transport, 4 runs (8 atoms, 10 bands): from 17 s (75 irreducible k-points) to 23 s (1,053 irreducible k-points) on 4 vCPUs (Intel Xeon), summing to 74 s.", "Together these used 38 vCPU-minutes."]}}